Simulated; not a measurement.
{"formula": "Ba6Sb2AsTe", "space_group": "P2_1/c", "property": "Bader charges", "method": {"name": "r²SCAN+rVV10, with Bader's analysis of the density", "program": "our DFT code", "known_error": "In our tests on over 100 crystals, our DFT code's and VASP's mean charges of an element differed by 0.01 e in the median, and by about 0.3 e at most, in perchlorates, where our DFT code's match a calculation with all the electrons."}, "notes": ["Sites are numbered by element in the order of the structure's list, and are given only where an element's atoms differ by 0.05 e or more.", "A Bader charge is not an oxidation state: in a salt it's usually smaller, and in an alloy it also counts how the atoms share the space.", "Our own script averages the atoms' charges, and gives any maximum of the density on a bond between two like atoms of a non-metal or metalloid to those atoms.", "Electrons between the atoms, as in an electride, count as an atom's unless the density has a maximum there.", "The values leave out spin–orbit coupling."], "caution": "The crystal's structure or ground state is in some doubt; see the notes after the results.", "values": {"mean_charges_e": {"Ba": 1.23, "Sb": -1.97, "As": -1.92, "Te": -1.54}, "charges_of_unlike_sites_e": {"Ba1": 1.2, "Ba2": 1.26, "Ba3": 1.25}, "mean_basin_volumes_Å3": {"Ba": 35.3, "Sb": 67.4, "As": 47.6, "Te": 56.3}}, "structure": {"cell": {"a": 8.199, "b": 9.239, "c": 14.372, "beta": 124.17}, "sites": [["Ba", "4e", 0.0871, 0.0647, 0.2414], ["Ba", "4e", 0.2399, 0.6966, 0.0735], ["Ba", "4e", 0.389, 0.1768, 0.0733], ["Sb", "4e", 0.2934, 0.0996, 0.7487], ["As", "2a", 0, 0, 0], ["Te", "2d", 0.5, 0, 0.5]], "relaxed_in": "r²SCAN+rVV10", "starting_structure": "a calculated one from the Alexandria database"}, "ground_state": {"method": "r²SCAN+rVV10", "program": "our DFT code", "energy_above_hull_meV_per_atom": 108, "magnetic_order": "ferromagnetic", "kind_of_order_is_decided_in_this_method": false}, "notes_on_the_results": {"notes": ["The remaining notes are on the crystal's structure and ground state.", "The magnetic order is undecided, since a rougher run with opposed spins, which are slight within the atomic spheres, ended near or below parallel spins and wasn't followed up. DFT often gives a metal weak moments that the real one lacks, so this one's may not be real."]}, "run_times": {"this_property": ["Our DFT code, r²SCAN+rVV10 single point with Bader charges (20 atoms, 96 k-points, spin-polarised): 4.2 min on 16 vCPUs (Intel Xeon)."]}}